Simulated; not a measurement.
{"formula": "Mn6RuPt", "space_group": "P4/mmm", "property": "plasma frequency and Fermi velocity", "method": {"name": "r²SCAN", "program": "The DFT code and BoltzTraP2 26.3.1", "known_error": "In our tests on 28 metals, its plasma frequencies missed the measured ones by 13% in the median and were mostly too high, most of all in the magnets Fe and FeSn, at 1.7 and 2.6 times the measured."}, "notes": ["BoltzTraP2 interpolated the bands from 774 irreducible k-points. The sums over the Fermi surface are at 300 K, without spin–orbit coupling, averaged over magnetic domains. The plasma frequency is Drude's, unscreened. All electrons are taken to have one mean free path λ, which isn't calculated. Correlations that make electrons heavier are left out.", "These are the figures of the magnetic order that is given, and can change much with that order.", "The remaining notes are on the crystal's structure and ground state.", "r²SCAN can give a metal moments that are too large, or that the real one lacks, and can choose the wrong order.", "r²SCAN's large moments on Mn made several metals' volumes over 5% too large in our tests."], "caution": "The crystal's structure or ground state is in some doubt; see the notes after the results.", "structure": {"cell": {"a": 3.815, "c": 7.765}, "sites": [["Mn", "1a", 0, 0, 0], ["Mn", "1b", 0, 0, 0.5], ["Mn", "4i", 0, 0.5, 0.2459], ["Ru", "1c", 0.5, 0.5, 0], ["Pt", "1d", 0.5, 0.5, 0.5]], "relaxed_in": "r²SCAN", "starting_structure": "a calculated one from the Alexandria database"}, "values": {"plasma_frequency_eV": 3.87, "rms_fermi_velocity_1e5_m_per_s": 4.46, "resistivity_times_mean_free_path_1e-16_ohm_m2": 15.3, "lowest_plasma_frequency_eV": 2.88, "highest_plasma_frequency_eV": 4.28, "resistivity_times_mean_free_path_along_best_axis_1e-16_ohm_m2": 12.7, "resistivity_times_mean_free_path_along_worst_axis_1e-16_ohm_m2": 26.2, "spin_polarisation_of_current_percent": -26}, "ground_state": {"method": "r²SCAN", "program": "dft", "energy_above_hull_meV_per_atom": 9, "magnetic_order": "ferrimagnetic"}, "notes_on_the_results": {"notes": ["The plasma frequency is 4.28 eV in the ab plane and 2.88 along c, with a root mean square of 3.87.", "The resistivity times λ is 12.7 × 10⁻¹⁶ Ω m² in the ab plane and 26.2 along c, with a harmonic mean of 15.3.", "The mean plasma frequency is 2.35 eV for the majority spin and 3.08 eV for the minority spin, which add in squares. In these sums the two spins have 0.13 and 0.28 states per eV and atom, with root-mean-square velocities of 4.86 and 4.26 × 10⁵ m/s. With one relaxation time, the current's spin polarisation is 26%, in favour of the minority spin.", "The remaining notes are on the crystal's structure and ground state.", "A non-collinear magnetic order, of which none was calculated, is likely to be lower.", "In its magnetic order, a distortion strains the crystal by up to 1.8%, which is averaged out in the structure that is given."]}, "run_times": {"this_property": ["r²SCAN single point with band energies, 6 runs (8 atoms, 800 k-points, spin-polarised): from 17 s (bands at 125 k-points) to 25 s (bands at 320 k-points) on 16 vCPUs (AMD EPYC), summing to 2.1 min.", "BoltzTraP2, band interpolation and Boltzmann transport, 3 runs (8 atoms, 13 bands): from 8 s (125 irreducible k-points) to 9 s (774 irreducible k-points) on 4 vCPUs (AMD EPYC), summing to 26 s.", "Together these used 36 vCPU-minutes."]}}